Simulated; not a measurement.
{"material": "amorphous Zr₀.₆Si₀.₄O₂ on monolayer WSe₂", "family": "amorphous insulators on monolayer channels", "design": {"channel": "WSe2", "host": "Zr", "guest": "Si", "share": 0.4, "nitrogen": 0}, "what": "one periodic stack of amorphous Zr₀.₆Si₀.₄O₂ and monolayer WSe₂, with two interfaces", "formula": "W12Zr25H8O88Se24Si17", "method": "A stack is periodic, with one perfect trigonal prismatic sheet of 12 formula units between the two faces of a film of the insulator. The film was melted and quenched alone by the learned potential PET-MAD, with every mass set to 25 u, and four hydrogens on each face, which extra anions balance (two H₂O in an oxide). Restraints kept it within 21 Å, the anions apart, and each hydrogen on an anion near its face. That potential, with D3's dispersion, laid the sheet on the film and set the stack's height. Then r²SCAN+rVV10 relaxed its atoms for up to about eight steps at Γ, and r²SCAN at one other k-point lined up the sheet and the film's middle by the potentials at their atoms. The insulator's edges are medians over 6 cells of the glass alone, which PET-MAD quenched and r²SCAN relaxed. They are from PBE0 with 1/ε∞ of exact exchange, in one snapshot of PET-MAD's zero-point and 300 K vibrations. The sheet is cut from the 2H crystal, as r²SCAN+rVV10 relaxes that. Its edges are the free sheet's in HSE06, each moved as spin–orbit coupling moves r²SCAN's. The code is our DFT code, but for the crystal, the spin–orbit shifts and the glass's ε∞, which are VASP's.", "check_against_measurements": {"summary": "This method failed its check, against 20 barriers for holes by photoemission on MoS₂ and WS₂ of one or more layers. A change of insulator was 1.31 eV off (root mean square), where 0.5 was allowed and predicting no change gives 1.28. The values were 1.0 eV off, and the worst, one each of TiO₂ and ZnO, 2.5 eV. Three changes of channel on silica were 0.95 eV off, against 0.57. Six conduction edges by internal photoemission were from 0.4 eV too low to 1.4 eV too high. These figures are from before hydrogen was tethered to the anions in the melt. The channel's gap, which the barrier for electrons subtracts, is unchecked, as are the density, the permittivity and the bonds.", "properties": {}}, "caveats": ["The barriers rest on the dipoles of the film's faces, which the potential and the assumed amount of hydrogen set, and the standard errors leave that out. The potential feels no long-range field, and nothing keeps a film unpolarised. So a stack's barriers are for the film's middle, between faces whose own can differ by 2 eV. An insulator that is grown on a sheet may meet it quite differently, and its screening of the sheet's gap isn't included.", "A stack has a gap if r²SCAN gives it over 0.3 eV at its one k-point. The others are averaged in, and the mean is unsound if they are the majority.", "By our own rule, a cell is partly crystallised if its cations' strongest Bragg peak is over half a perfect crystal's. Glassy ones have 0.15 to 0.4 of it, and some lie between.", "The hybrid's gaps of these glasses can miss those of real films by about 2 eV either way. Silica's is 9.9 eV against a measured 8.9 (Afanas'ev and Stesmans, 2000).", "The quick quench leaves defects in some films, such as molecules of water, or silicon with under four anions."], "this_stack": {"electron_barrier_ev": 1.383, "hole_barrier_ev": 3.58, "r2scan_gap_at_one_k_point_ev": 2.261}, "mean_of_all_stacks": {"electron_barrier_ev": 1.179, "hole_barrier_ev": 3.785, "percent_with_a_gap": 100.0}, "partly_crystallised": false, "strongest_bragg_peak_of_the_cations": 0.242, "closest_pair_across_without_hydrogen": {"atoms": "Se–O", "angstrom": 2.93}, "hydrogens_on_no_anion": 0, "oxygens_with_two_or_more_hydrogens": 1, "silicons_with_under_four_anions": 0, "quench_ps": 13.8, "structure_from_learned_potential": {"lattice_angstrom": [[11.424, 0.0, 0.0], [-5.712, 9.894, 0.0], [0.0, 0.0, 25.938]], "sites_fractional": [["W", 0.1914, 0.6891, 0.0582], ["Se", 0.8585, 0.356, 0.9944], ["Se", 0.8585, 0.3549, 0.1227], ["W", 0.3587, 0.0224, 0.0577], ["Se", 0.0234, 0.6877, 0.9947], ["Se", 0.0254, 0.6887, 0.1227], ["W", 0.1914, 0.1884, 0.0581], ["Se", 0.8578, 0.8544, 0.9943], ["Se", 0.8578, 0.8545, 0.1228], ["W", 0.3584, 0.5216, 0.058], ["Se", 0.0243, 0.1879, 0.9944], ["Se", 0.025, 0.1885, 0.1225], ["W", 0.5259, 0.8548, 0.0574], ["Se", 0.1912, 0.5231, 0.9944], ["Se", 0.1918, 0.5226, 0.1222], ["W", 0.5248, 0.3551, 0.0584], ["Se", 0.1906, 0.0212, 0.9941], ["Se", 0.1919, 0.0213, 0.122], ["W", 0.6915, 0.6878, 0.0585], ["Se", 0.3581, 0.3547, 0.9939], ["Se", 0.3577, 0.3551, 0.1223], ["W", 0.8587, 0.0212, 0.0585], ["Se", 0.5256, 0.6873, 0.9936], ["Se", 0.5243, 0.6886, 0.1221], ["W", 0.6915, 0.1896, 0.0584], ["Se", 0.358, 0.855, 0.9936], ["Se", 0.3607, 0.8558, 0.1207], ["W", 0.8575, 0.5215, 0.059], ["Se", 0.5253, 0.1893, 0.9938], ["Se", 0.524, 0.1879, 0.1224], ["W", 0.024, 0.8545, 0.0586], ["Se", 0.6921, 0.5215, 0.9948], ["Se", 0.6907, 0.5215, 0.1231], ["W", 0.0246, 0.355, 0.0584], ["Se", 0.6938, 0.0241, 0.9948], ["Se", 0.6909, 0.0213, 0.122], ["O", 0.7704, 0.4953, 0.711], ["O", 0.3562, 0.6893, 0.4624], ["O", 0.8705, 0.4546, 0.6185], ["Zr", 0.1057, 0.8668, 0.4612], ["O", 0.8137, 0.1066, 0.8549], ["Zr", 0.7113, 0.6601, 0.7022], ["O", 0.1165, 0.052, 0.4606], ["O", 0.3581, 0.5287, 0.6045], ["Zr", 0.9582, 0.3023, 0.522], ["Zr", 0.6637, 0.3689, 0.5718], ["Zr", 0.5561, 0.3168, 0.7154], ["O", 0.1648, 0.4228, 0.4585], ["O", 0.3023, 0.7218, 0.5708], ["O", 0.9532, 0.678, 0.4638], ["Si", 0.0566, 0.3617, 0.4096], ["Zr", 0.1104, 0.8045, 0.8123], ["O", 0.1199, 0.3808, 0.888], ["O", 0.7498, 0.5346, 0.5255], ["Zr", 0.3053, 0.3997, 0.7173], ["O", 0.179, 0.8444, 0.3146], ["O", 0.3053, 0.139, 0.5334], ["O", 0.6039, 0.8167, 0.4053], ["O", 0.7311, 0.363, 0.2779], ["Zr", 0.5702, 0.6084, 0.3651], ["Zr", 0.111, 0.0917, 0.3891], ["Zr", 0.2365, 0.7104, 0.7127], ["O", 0.9941, 0.0178, 0.3112], ["O", 0.6715, 0.529, 0.8759], ["Zr", 0.1383, 0.5572, 0.8558], ["O", 0.438, 0.8683, 0.3597], ["O", 0.1042, 0.8846, 0.5392], ["O", 0.3563, 0.6462, 0.8569], ["O", 0.3953, 0.5033, 0.5089], ["Si", 0.3333, 0.5379, 0.4591], ["Zr", 0.0023, 0.2236, 0.8265], ["O", 0.0647, 0.9544, 0.8016], ["O", 0.6096, 0.3127, 0.6471], ["O", 0.4573, 0.0852, 0.2844], ["Zr", 0.6808, 0.2146, 0.4486], ["O", 0.0762, 0.5973, 0.2669], ["O", 0.5172, 0.4726, 0.703], ["O", 0.835, 0.6694, 0.6446], ["Si", 0.1222, 0.7574, 0.2613], ["Si", 0.6649, 0.9994, 0.836], ["O", 0.3206, 0.0204, 0.8167], ["O", 0.8771, 0.5876, 0.3441], ["Si", 0.5778, 0.4609, 0.8252], ["O", 0.2494, 0.0123, 0.6189], ["O", 0.2664, 0.8825, 0.4228], ["O", 0.0589, 0.4762, 0.3739], ["O", 0.8102, 0.9226, 0.5962], ["O", 0.9055, 0.2708, 0.2973], ["O", 0.5222, 0.4304, 0.5783], ["O", 0.6482, 0.3954, 0.789], ["O", 0.5088, 0.7015, 0.3167], ["O", 0.5152, 0.1327, 0.5797], ["Si", 0.5625, 0.845, 0.3451], ["Si", 0.6506, 0.8159, 0.6071], ["O", 0.1073, 0.4517, 0.5668], ["O", 0.4287, 0.3364, 0.8401], ["O", 0.5939, 0.6944, 0.5649], ["O", 0.6477, 0.017, 0.4699], ["O", 0.3943, 0.9664, 0.5111], ["O", 0.0142, 0.6125, 0.6976], ["O", 0.3329, 0.2232, 0.7284], ["O", 0.7503, 0.3619, 0.3935], ["Si", 0.4395, 0.0073, 0.7847], ["O", 0.6868, 0.9759, 0.3186], ["O", 0.8792, 0.0298, 0.4011], ["O", 0.7909, 0.778, 0.4815], ["O", 0.5841, 0.0744, 0.8147], ["O", 0.0308, 0.8827, 0.3891], ["Si", 0.9744, 0.9646, 0.7529], ["Zr", 0.9409, 0.8104, 0.3218], ["O", 0.7576, 0.7485, 0.3413], ["Zr", 0.2545, 0.0179, 0.695], ["O", 0.5179, 0.0921, 0.4086], ["O", 0.2062, 0.3256, 0.7836], ["O", 0.9516, 0.0881, 0.7694], ["O", 0.3366, 0.8696, 0.6655], ["Zr", 0.442, 0.8846, 0.4428], ["O", 0.5607, 0.5842, 0.7965], ["Zr", 0.4813, 0.7102, 0.7923], ["O", 0.0751, 0.0845, 0.583], ["Si", 0.175, 0.0277, 0.5672], ["O", 0.9018, 0.0916, 0.5158], ["O", 0.1334, 0.6226, 0.7833], ["O", 0.1819, 0.5691, 0.6518], ["O", 0.402, 0.5168, 0.4088], ["O", 0.1489, 0.3264, 0.6735], ["O", 0.5714, 0.8959, 0.8835], ["O", 0.1206, 0.163, 0.8625], ["O", 0.6486, 0.8864, 0.7939], ["O", 0.6083, 0.4604, 0.3403], ["O", 0.5545, 0.252, 0.4949], ["O", 0.9269, 0.2019, 0.5998], ["Si", 0.4368, 0.1234, 0.5261], ["O", 0.9855, 0.7645, 0.251], ["Zr", 0.7699, 0.9334, 0.4585], ["Zr", 0.9089, 0.4897, 0.7676], ["O", 0.3532, 0.6072, 0.7342], ["O", 0.1763, 0.8469, 0.7375], ["Zr", 0.2571, 0.1805, 0.8144], ["O", 0.7901, 0.3006, 0.5256], ["O", 0.9185, 0.3479, 0.7186], ["O", 0.7072, 0.5651, 0.4253], ["O", 0.0754, 0.2544, 0.3747], ["O", 0.8414, 0.8189, 0.7424], ["O", 0.9625, 0.3983, 0.8255], ["O", 0.1412, 0.7197, 0.8783], ["Zr", 0.9458, 0.4585, 0.3136], ["O", 0.4603, 0.0949, 0.7315], ["O", 0.0783, 0.0088, 0.7041], ["Zr", 0.3505, 0.9994, 0.3503], ["Si", 0.738, 0.4913, 0.3765], ["Si", 0.473, 0.5347, 0.5639], ["O", 0.6329, 0.7521, 0.664], ["O", 0.9247, 0.6511, 0.8063], ["Zr", 0.0053, 0.367, 0.6529], ["Zr", 0.8829, 0.1021, 0.3275], ["O", 0.2856, 0.1267, 0.362], ["O", 0.3932, 0.8458, 0.7739], ["Si", 0.2448, 0.5737, 0.5941], ["Si", 0.8799, 0.5614, 0.6614], ["Si", 0.9272, 0.0668, 0.5768], ["O", 0.2413, 0.829, 0.2181], ["Zr", 0.4129, 0.9161, 0.594], ["O", 0.9136, 0.2817, 0.4431], ["O", 0.5743, 0.9024, 0.6019], ["Si", 0.8011, 0.6395, 0.4786], ["H", 0.6714, 0.3958, 0.2909], ["H", 0.3192, 0.9103, 0.2308], ["H", 0.4389, 0.1519, 0.27], ["H", 0.6776, 0.2649, 0.2792], ["H", 0.1858, 0.3611, 0.9025], ["H", 0.7652, 0.5871, 0.8665], ["H", 0.5936, 0.9333, 0.918], ["H", 0.402, 0.7225, 0.8808]]}, "structure_after_r2scan": {"lattice_angstrom": [[11.424, 0.0, 0.0], [-5.712, 9.894, 0.0], [0.0, 0.0, 25.938]], "sites_fractional": [["W", 0.2164, 0.72, 0.0579], ["Se", 0.8836, 0.3864, 0.9934], ["Se", 0.8828, 0.3842, 0.1226], ["W", 0.3836, 0.0522, 0.0574], ["Se", 0.048, 0.7188, 0.9943], ["Se", 0.0499, 0.7184, 0.1227], ["W", 0.2165, 0.2184, 0.0581], ["Se", 0.883, 0.8847, 0.9938], ["Se", 0.8828, 0.8852, 0.1231], ["W", 0.3825, 0.5517, 0.0577], ["Se", 0.0491, 0.2172, 0.9942], ["Se", 0.0497, 0.2185, 0.1225], ["W", 0.5499, 0.885, 0.0571], ["Se", 0.2156, 0.5533, 0.9936], ["Se", 0.2163, 0.5528, 0.1222], ["W", 0.5496, 0.3855, 0.058], ["Se", 0.2154, 0.0513, 0.9936], ["Se", 0.2175, 0.0519, 0.1225], ["W", 0.7168, 0.7186, 0.0585], ["Se", 0.3825, 0.3848, 0.9933], ["Se", 0.3829, 0.3857, 0.1223], ["W", 0.8829, 0.0511, 0.0582], ["Se", 0.5503, 0.717, 0.9934], ["Se", 0.5489, 0.7186, 0.1221], ["W", 0.7164, 0.2191, 0.0576], ["Se", 0.3826, 0.8852, 0.9927], ["Se", 0.3854, 0.8864, 0.1212], ["W", 0.8831, 0.5517, 0.0587], ["Se", 0.5501, 0.2197, 0.9931], ["Se", 0.5496, 0.2185, 0.1221], ["W", 0.0492, 0.8851, 0.0586], ["Se", 0.7176, 0.5525, 0.9945], ["Se", 0.7159, 0.5515, 0.1231], ["W", 0.0493, 0.385, 0.0579], ["Se", 0.7177, 0.0528, 0.9934], ["Se", 0.7155, 0.0516, 0.122], ["O", 0.7621, 0.4883, 0.7099], ["O", 0.3485, 0.6787, 0.4635], ["O", 0.8608, 0.45, 0.6184], ["Zr", 0.0952, 0.8543, 0.4607], ["O", 0.8098, 0.1023, 0.8526], ["Zr", 0.7032, 0.6548, 0.7053], ["O", 0.1056, 0.0399, 0.4607], ["O", 0.3498, 0.5198, 0.6066], ["Zr", 0.9527, 0.2931, 0.5225], ["Zr", 0.6568, 0.3598, 0.5731], ["Zr", 0.5499, 0.3111, 0.7168], ["O", 0.158, 0.4116, 0.4593], ["O", 0.2968, 0.7137, 0.5719], ["O", 0.9446, 0.6642, 0.4642], ["Si", 0.0498, 0.351, 0.4102], ["Zr", 0.105, 0.8016, 0.8125], ["O", 0.1148, 0.3764, 0.8868], ["O", 0.7397, 0.5247, 0.5262], ["Zr", 0.299, 0.3966, 0.7174], ["O", 0.1699, 0.8349, 0.3161], ["O", 0.2983, 0.1287, 0.533], ["O", 0.5975, 0.8051, 0.4053], ["O", 0.7285, 0.3573, 0.2766], ["Zr", 0.5625, 0.5969, 0.3647], ["Zr", 0.1031, 0.0807, 0.3891], ["Zr", 0.2284, 0.7036, 0.7135], ["O", 0.9875, 0.0074, 0.3114], ["O", 0.6592, 0.5279, 0.8774], ["Zr", 0.1318, 0.5525, 0.8562], ["O", 0.4285, 0.8556, 0.3612], ["O", 0.0958, 0.8735, 0.5387], ["O", 0.3474, 0.6323, 0.8545], ["O", 0.3866, 0.494, 0.5109], ["Si", 0.3263, 0.5273, 0.4602], ["Zr", 0.9985, 0.2221, 0.8257], ["O", 0.0633, 0.9544, 0.7992], ["O", 0.5984, 0.3018, 0.6482], ["O", 0.4437, 0.0647, 0.283], ["Zr", 0.6748, 0.204, 0.4483], ["O", 0.0736, 0.5887, 0.2686], ["O", 0.5086, 0.464, 0.7041], ["O", 0.8247, 0.6655, 0.6458], ["Si", 0.1195, 0.7487, 0.262], ["Si", 0.6631, 0.9961, 0.8322], ["O", 0.3157, 0.0187, 0.8178], ["O", 0.8708, 0.578, 0.3449], ["Si", 0.578, 0.465, 0.8239], ["O", 0.2436, 0.0011, 0.6179], ["O", 0.2598, 0.8748, 0.4237], ["O", 0.0534, 0.4684, 0.3758], ["O", 0.8043, 0.9132, 0.5978], ["O", 0.8956, 0.2608, 0.3011], ["O", 0.5143, 0.421, 0.5798], ["O", 0.6524, 0.3996, 0.7896], ["O", 0.4988, 0.6894, 0.3173], ["O", 0.5095, 0.126, 0.5796], ["Si", 0.553, 0.8328, 0.3459], ["Si", 0.6441, 0.8076, 0.6087], ["O", 0.0998, 0.443, 0.5679], ["O", 0.4267, 0.3396, 0.835], ["O", 0.5863, 0.6853, 0.5668], ["O", 0.6396, 0.0055, 0.4701], ["O", 0.3892, 0.9572, 0.5118], ["O", 0.006, 0.6107, 0.6979], ["O", 0.3241, 0.2163, 0.7282], ["O", 0.7446, 0.3522, 0.3936], ["Si", 0.4327, 0.0033, 0.786], ["O", 0.6768, 0.9633, 0.319], ["O", 0.8701, 0.0193, 0.4007], ["O", 0.7854, 0.7685, 0.4817], ["O", 0.5769, 0.0698, 0.8162], ["O", 0.0197, 0.8709, 0.3894], ["Si", 0.9707, 0.9633, 0.7514], ["Zr", 0.9345, 0.7996, 0.3208], ["O", 0.7494, 0.7354, 0.3399], ["Zr", 0.2482, 0.0134, 0.6944], ["O", 0.5128, 0.0821, 0.4081], ["O", 0.2, 0.3232, 0.783], ["O", 0.9501, 0.0885, 0.7673], ["O", 0.3325, 0.8618, 0.6664], ["Zr", 0.433, 0.8731, 0.4437], ["O", 0.5693, 0.5915, 0.7933], ["Zr", 0.4805, 0.7138, 0.7922], ["O", 0.0688, 0.0749, 0.5825], ["Si", 0.1679, 0.0169, 0.5667], ["O", 0.8927, 0.0803, 0.5164], ["O", 0.1251, 0.6188, 0.7835], ["O", 0.172, 0.5614, 0.6528], ["O", 0.3961, 0.5064, 0.4102], ["O", 0.1398, 0.3202, 0.6743], ["O", 0.5722, 0.8785, 0.8765], ["O", 0.1156, 0.1592, 0.8612], ["O", 0.6456, 0.8913, 0.7861], ["O", 0.6014, 0.449, 0.3408], ["O", 0.5481, 0.2411, 0.494], ["O", 0.9211, 0.1926, 0.6002], ["Si", 0.4305, 0.1143, 0.5258], ["O", 0.9817, 0.7538, 0.251], ["Zr", 0.7632, 0.9236, 0.4586], ["Zr", 0.8991, 0.4867, 0.7681], ["O", 0.3482, 0.6042, 0.7356], ["O", 0.1731, 0.8447, 0.7378], ["Zr", 0.2533, 0.1776, 0.814], ["O", 0.784, 0.29, 0.5261], ["O", 0.9099, 0.3451, 0.7186], ["O", 0.6998, 0.5545, 0.4257], ["O", 0.069, 0.2443, 0.3752], ["O", 0.8368, 0.8176, 0.7427], ["O", 0.9569, 0.3949, 0.8248], ["O", 0.1368, 0.7169, 0.8776], ["Zr", 0.9415, 0.4514, 0.3149], ["O", 0.4538, 0.0896, 0.7325], ["O", 0.0711, 0.0015, 0.7015], ["Zr", 0.3441, 0.9902, 0.3506], ["Si", 0.7311, 0.4811, 0.3769], ["Si", 0.4649, 0.5257, 0.5658], ["O", 0.6237, 0.7447, 0.6661], ["O", 0.9185, 0.6514, 0.8047], ["Zr", 0.9961, 0.358, 0.6536], ["Zr", 0.8734, 0.0892, 0.3272], ["O", 0.279, 0.1166, 0.3632], ["O", 0.3846, 0.8411, 0.7761], ["Si", 0.2365, 0.5653, 0.5955], ["Si", 0.8723, 0.5587, 0.6611], ["Si", 0.9202, 0.0568, 0.5773], ["O", 0.2404, 0.8199, 0.2199], ["Zr", 0.4071, 0.9084, 0.5953], ["O", 0.9067, 0.2697, 0.4436], ["O", 0.5696, 0.8959, 0.6024], ["Si", 0.7931, 0.6285, 0.479], ["H", 0.6657, 0.3867, 0.2889], ["H", 0.3212, 0.8978, 0.2332], ["H", 0.4277, 0.1262, 0.2629], ["H", 0.6783, 0.2591, 0.2771], ["H", 0.1778, 0.3551, 0.9029], ["H", 0.7538, 0.5923, 0.8719], ["H", 0.5906, 0.9031, 0.9124], ["H", 0.3911, 0.6944, 0.8831]]}, "definitions": "The barrier for holes is the channel's valence edge less the insulator's, and that for electrons is the insulator's conduction edge less the channel's. By our own rule, the glass's valence edge passes over one filled level for every 20 anions, which in oxides usually puts it 0.2 to 0.7 eV under the highest, and with nitrogen can put it further. Its conduction edge passes over up to as many empty levels that are spread over fewer than ten atoms.", "run_times": ["r²SCAN and HSE06 on the channel in our DFT code, 2 runs (3 to 12 atoms): 24 to 45 s each on 16 vCPUs (AMD EPYC, Intel Xeon).", "melt, quench and vibrations of the glass with PET-MAD, 6 runs (105 atoms): 1,181 to 1,304 s each on 4 vCPUs (Intel Xeon).", "r²SCAN relaxation of the glass in our DFT code, 6 runs (105 atoms): 92 to 478 s each on 16 vCPUs (AMD EPYC, Intel Xeon).", "levels of the glass in our DFT code, once with HSE06 and twice with dielectric-dependent PBE0, 6 runs (105 atoms): 206 to 408 s each on 16 vCPUs (AMD EPYC, Intel Xeon).", "melt and quench of the film with PET-MAD, 16 runs (138 atoms): 1,453 to 2,209 s each on 4 vCPUs (AMD EPYC, Intel Xeon).", "relaxation of the sheet on the film with PET-MAD and D3, 16 runs (174 atoms): 451 to 683 s each on 4 vCPUs (AMD EPYC).", "r²SCAN+rVV10 relaxation of the stack in our DFT code, 16 runs (174 atoms): 61 to 238 s each on 16 vCPUs (AMD EPYC, Intel Xeon)."]}